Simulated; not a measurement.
{"material": "an amorphous solid of 30.0% Si, 70.0% Te by atoms", "nominal_atomic_percent": {"Si": 30.0, "Te": 70.0}, "how_its_cells_were_made": "A learned potential (a NEP) cooled 6 melts of about 100 atoms (starting temperature 1200 K) at 0.7 K/ps, under 0.3 GPa, and another, PET-MAD, annealed them. VASP, in r²SCAN+rVV10 without spin, then relaxed each glass's atoms and volume at 0 K. The melts were cooled under a load, which was chosen to bring six trial glasses near their measured densities. So fast a quench leaves more disorder than a real glass has, and the composition may really crystallise or unmix.", "cell": "Number 4 of 6. One cell's values scatter about the glass's.", "atoms_in_the_cell": {"Si": 30, "Te": 70}, "structure": {"method": "A learned potential's quench, last relaxed in r²SCAN+rVV10 by our DFT code.", "cubic_cell_side_angstrom": 15.458, "positions_angstrom": {"Si": [[7.29, 6.82, 5.15], [10.71, 1.87, 1.7], [0.15, 12.22, 7.04], [4.8, 8.05, 15.26], [1.79, 4.3, 7.68], [0.1, 5.41, 4.59], [10.92, 0.25, 4.81], [9.46, 7.19, 4.39], [7.64, 12.82, 13.42], [2.16, 9.5, 8.7], [11.95, 15.28, 1.48], [3.36, 1.57, 10.19], [7.77, 7.06, 0.91], [5.55, 2.32, 10.62], [4.09, 0.26, 8.4], [13.88, 2.33, 3.13], [5.26, 13.77, 0.02], [2.86, 0.81, 6.51], [5.77, 7.1, 13.36], [12.7, 13.1, 9.06], [7.64, 10.37, 5.62], [11.82, 6.26, 10.85], [6.28, 5.45, 1.83], [14.12, 5.47, 13.52], [4.52, 5.44, 12.29], [5.4, 2.12, 14.42], [9.93, 5.69, 7.62], [3.27, 8.86, 12.23], [9.69, 11.6, 11.16], [2.22, 6.61, 7.38]], "Te": [[10.13, 3.46, 8.75], [3.95, 6.22, 1.33], [9.4, 2.48, 15.06], [0.49, 0.66, 7.29], [3.51, 3.55, 13.61], [10.05, 7.06, 1.92], [5.75, 8.95, 11.66], [5.14, 12.62, 13.24], [11.43, 13.68, 3.36], [6.69, 9.33, 0.86], [5.86, 8.82, 4.73], [2.28, 6.72, 4.84], [7.59, 6.65, 7.64], [3.42, 13.53, 9.54], [5.85, 4.78, 10.26], [2.95, 9.6, 14.65], [10.13, 4.42, 11.34], [0.26, 7.9, 8.25], [7.36, 12.24, 3.93], [12.21, 11.69, 11.11], [3.52, 3.24, 6.2], [8.5, 13.83, 11.24], [4.12, 12.41, 1.81], [6.96, 14.29, 5.75], [2.69, 15.17, 11.74], [2.33, 6.55, 11.72], [2.49, 11.26, 6.89], [15.4, 14.17, 5.39], [11.55, 8.0, 12.65], [15.32, 12.22, 2.32], [3.92, 0.47, 0.17], [11.4, 0.99, 13.26], [13.9, 10.42, 6.56], [3.05, 14.82, 4.46], [9.1, 1.55, 3.61], [6.5, 1.08, 8.6], [14.16, 5.39, 10.99], [11.57, 7.35, 8.62], [5.61, 0.43, 3.95], [10.02, 9.43, 5.42], [9.9, 15.17, 7.11], [13.84, 9.04, 0.17], [15.03, 3.3, 14.45], [4.12, 7.96, 8.35], [14.83, 4.6, 6.91], [14.4, 0.4, 1.6], [12.0, 0.08, 8.97], [10.72, 5.2, 5.29], [12.23, 3.89, 2.02], [0.73, 3.26, 3.36], [6.9, 1.36, 12.56], [15.21, 13.07, 9.39], [1.47, 3.21, 9.96], [0.17, 7.35, 14.37], [12.88, 1.71, 5.41], [11.73, 5.79, 14.33], [9.01, 10.69, 13.43], [7.77, 14.03, 0.22], [14.05, 1.56, 12.61], [7.07, 11.35, 7.92], [13.82, 6.67, 3.43], [8.01, 6.17, 13.99], [6.84, 3.0, 1.0], [1.87, 10.55, 11.02], [11.93, 12.33, 6.79], [11.47, 14.11, 14.76], [6.43, 4.67, 4.22], [1.71, 12.99, 0.48], [15.07, 9.38, 2.6], [9.03, 9.97, 9.3]]}}, "density": {"method": "The volume that VASP's r²SCAN+rVV10 gave after the learned potential's quench.", "known_error": "It was about 4% under the measured density in 32 chalcogenide glasses and films.", "g_per_cm3": 4.39}, "thermal_conductivity": {"method": "Calculated by the harmonic theory of Allen and Feldman, in r²SCAN+rVV10 without spin, by our plane-wave PAW DFT code. That relaxed the cell's atoms again at its volume, to 0.003 eV/Å, and found its force constants by perturbation theory, at 300 eV and Γ. They were interpolated to 4×4×4 wavevectors. The long-ranged forces of the Born charges are left out in this cell, where the filled and empty levels at that k-point, which may be a defect's, lie within 0.5 eV, and the levels there are smeared by 0.05 eV. A mode's diffusivity sums its couplings to the others by the heat flux, and we gave that sum's delta function a Gaussian's standard deviation of 0.33 meV, which is four spacings of the lower half of the modes. The modes have Bose–Einstein statistics, and the structure is frozen at every temperature. Anharmonicity, the long free paths of sound waves, any electrons' heat and a film's interfaces are left out.", "known_error": "It usually reads low, and it failed its check on changes. For about 35 chalcogenide glasses and films at room temperature, it gave a median of about 0.75 of the measured value, and 0.6 to 1.15 for eight in ten. Most bulk selenides read about 0.7, as did Ge₂Sb₂Te₅, the best-measured film, while one laboratory's films and two Te-rich glasses mostly read high. It followed the changes among bulk Ge–Ga–Se glasses, but among like tellurides it did worse than assuming none. Other temperatures are unchecked, and many such glasses soften or crystallise below 600 K.", "at_300_k_w_per_m_k": 0.105, "along_x_y_and_z_at_300_k_w_per_m_k": [0.101, 0.105, 0.111], "by_temperature_w_per_m_k": {"100 K": 0.0958, "150 K": 0.101, "200 K": 0.103, "250 K": 0.105, "300 K": 0.105, "400 K": 0.106, "500 K": 0.107, "600 K": 0.107}}, "run_times": ["r²SCAN+rVV10 relaxation, perturbation theory and Allen–Feldman sums in our DFT code (100 atoms): 2,316 s on 16 vCPUs (AMD EPYC)."]}